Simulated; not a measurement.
{"formula": "C15H13IN2OS", "space_group": "P-1", "property": "Bader charges", "method": {"name": "r²SCAN+rVV10, with Bader's analysis of the density", "program": "our DFT code", "known_error": "In our tests on over 100 crystals, our DFT code's and VASP's mean charges of an element differed by 0.01 e in the median, and by about 0.3 e at most, in perchlorates, where our DFT code's match a calculation with all the electrons."}, "notes": ["Sites are numbered by element in the order of the structure's list, and are given only where an element's atoms differ by 0.05 e or more.", "A Bader charge is not an oxidation state: in a salt it's usually smaller, and in an alloy it also counts how the atoms share the space.", "Our own script averages the atoms' charges, and gives any maximum of the density on a bond between two like atoms of a non-metal or metalloid to those atoms.", "The values leave out spin–orbit coupling.", "The remaining notes are on the crystal's structure and ground state.", "In a crystal of molecules, the gap in r²SCAN+rVV10 was typically 35 to 45% narrower than by G₀W₀ in our tests."], "values": {"mean_charges_e": {"C": 0.13, "H": 0.13, "O": -1.21, "N": -1.31, "S": 0.02, "I": 0.13}, "charges_of_unlike_sites_e": {"C1": -0.03, "C2": -0.05, "C3": 0.02, "C4": -0.03, "C5": -0.02, "C6": 0.37, "C7": -0.03, "C8": -0.27, "C9": -0.04, "C10": 0.0, "C11": -0.04, "C12": 0.0, "C13": -0.01, "C14": 1.45, "C15": 0.72, "H1": 0.05, "H2": 0.07, "H3": 0.12, "H4": 0.09, "H5": 0.08, "H6": 0.07, "H7": 0.06, "H8": 0.02, "H9": 0.04, "H10": 0.48, "H11": 0.06, "H12": 0.51, "H13": 0.03, "N1": -1.34, "N2": -1.29}, "mean_basin_volumes_Å3": {"C": 10.3, "H": 5.9, "O": 16.8, "N": 13.4, "S": 29.7, "I": 46.7}}, "structure": {"cell": {"a": 6.394, "b": 9.874, "c": 11.503, "alpha": 79.1, "beta": 89.07, "gamma": 90.51}, "sites": [["C", "2i", 0.0139, 0.1232, 0.3306], ["C", "2i", 0.0177, 0.6183, 0.8102], ["C", "2i", 0.036, 0.7822, 0.2086], ["C", "2i", 0.0518, 0.6493, 0.4079], ["C", "2i", 0.1392, 0.2988, 0.5641], ["C", "2i", 0.1375, 0.6862, 0.2935], ["C", "2i", 0.1519, 0.2999, 0.1743], ["C", "2i", 0.1549, 0.1672, 0.7606], ["C", "2i", 0.1676, 0.1701, 0.2454], ["C", "2i", 0.1594, 0.7974, 0.6529], ["C", "2i", 0.1733, 0.6653, 0.7246], ["C", "2i", 0.2468, 0.2079, 0.649], ["C", "2i", 0.3246, 0.8578, 0.5637], ["C", "2i", 0.3501, 0.574, 0.7085], ["C", "2i", 0.4136, 0.5973, 0.1731], ["H", "2i", 0.0242, 0.0203, 0.3836], ["H", "2i", 0.0267, 0.5157, 0.8641], ["H", "2i", 0.1039, 0.8156, 0.1214], ["H", "2i", 0.1376, 0.5804, 0.4745], ["H", "2i", 0.2066, 0.3298, 0.4759], ["H", "2i", 0.27, 0.3365, 0.1066], ["H", "2i", 0.2979, 0.1043, 0.2329], ["H", "2i", 0.3079, 0.9694, 0.5414], ["H", "2i", 0.3099, 0.8167, 0.4824], ["H", "2i", 0.3658, 0.5152, 0.8897], ["H", "2i", 0.3975, 0.1686, 0.6283], ["H", "2i", 0.3908, 0.5634, 0.3481], ["H", "2i", 0.4821, 0.8341, 0.596], ["O", "2i", 0.4305, 0.5708, 0.611], ["N", "2i", 0.3256, 0.6212, 0.2739], ["N", "2i", 0.4178, 0.4916, 0.8116], ["S", "2i", 0.3388, 0.6606, 0.035], ["I", "2i", 0.3043, 0.0203, 0.8867]], "relaxed_in": "r²SCAN+rVV10", "starting_structure": "a measured one from the Crystallography Open Database"}, "ground_state": {"method": "r²SCAN+rVV10", "program": "our DFT code", "energy_above_hull_meV_per_atom": 216, "magnetic_order": "none"}, "notes_on_the_results": {"notes": ["The remaining notes are on the crystal's structure and ground state.", "Its volume ends 6% smaller than in the measured structure from which it began. The calculation leaves out thermal and zero-point expansion."]}, "run_times": {"this_property": ["Our DFT code, r²SCAN+rVV10 single point with Bader charges (66 atoms, 60 k-points): 86 s on 16 vCPUs (Intel Xeon)."]}}